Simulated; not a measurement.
{"formula": "DyCo(CN)6", "space_group": "P6_3/mmc", "property": "surface energy and band edges", "of": {"face": "(1 1 -2 0)", "termination": "2 C, with 2 N at 0.81 Å and DyCoC2N2 at 2.39 Å beneath it as cut"}, "method": {"name": "r²SCAN on a slab, with HSE06 for the band edges that are marked so", "program": "our DFT code", "known_error": "In our tests on ten faces, ionisation energies were on average 0.4 eV off in HSE06 and 0.8 in r²SCAN, and up to 1.1 and 1.7 too low (MgO), and seven faces' affinities 0.3 and 0.4 eV off on average, and up to 0.9 and 1.2; the surface energy is untested."}, "notes": ["The slab has no spin, so any moment that Co would take up at the face is left out.", "The band edges given are the crystal's own.", "The surface stress is rough: in our test on one face of a metal, it went from 0.8 to 1.9 N/m with the mesh and the thickness.", "The cut isn't flat, but goes round some atoms.", "The cut breaks 4.8 Co–C (1.87 Å) bonds per nm², for the two new faces together.", "The band edges leave out the 4f levels of Dy, which may really lie in the gap and set the ionisation energy or the affinity.", "The slab is bare and stoichiometric. A learned potential (PET-OMat) chose its cut and starting positions, from which r²SCAN relaxed it, with its middle held. A reconstruction may have been missed.", "The remaining notes are on the crystal's structure and ground state.", "Dy is calculated as trivalent, with its 4f electrons held in the core, so their moment and levels are left out. Its PAW file is pslibrary's, regenerated with an added f projector that was set by agreement with VASP.", "The gap in r²SCAN is usually too narrow, but the 4f levels that are left out, above all Pr's and Tb's, can really lie inside a wide gap, and make the real one narrower still.", "r²SCAN puts the magnetic metals Cr, Fe and Co too low in energy beside many of their compounds, so this crystal's energy above the hull may be too high."], "caution": "Some of these results are doubtful; see the notes after them.", "values": {"surface_energy_J_per_m2": 0.79, "ionisation_energy_eV": 6.67, "electron_affinity_eV": 1.92, "ionisation_energy_hse06_eV": 7.59, "electron_affinity_hse06_eV": 1.49, "work_function_eV": 4.26, "gap_at_face_eV": 0.0, "tensile_surface_stress_averaged_over_directions_N_per_m": 0.2, "outer_atoms_move_out_from_slab_middle_A": {"C": -1.1}}, "structure": {"cell": {"a": 7.413, "c": 12.983}, "sites": [["Dy", "2c", "1/3", "2/3", 0.25], ["Co", "2a", 0, 0, 0], ["C", "12k", 0.1183, 0.2366, 0.0834], ["N", "12k", 0.191, 0.382, 0.1362]], "relaxed_in": "r²SCAN", "starting_structure": "a measured one from the Crystallography Open Database", "slab": {"atoms": 140, "thickness_A": 18.5, "surface_cell": {"a": 12.84, "b": 12.98, "gamma": 90.0}}}, "ground_state": {"method": "r²SCAN", "program": "our DFT code", "energy_above_hull_meV_per_atom": 237, "magnetic_order_without_4f_moments": "none"}, "notes_on_the_results": {"notes": ["Relaxing moves C atoms by up to 1.3 Å, so the values are of a face that has rearranged, and may no longer end as it was cut.", "The face has states of its own at the Fermi level. Moments or a larger reconstruction could open a gap and lower the energy.", "The band edges in HSE06 rest on its gap for the crystal, of 6.11 eV. If this gap lies between the filled and the empty d levels of Co, HSE06 may overstate it, since in pyrite it sets such levels over 1 eV farther apart than GW does (Zhang and Jiang, 2021, Front. Chem. 9, 747972).", "HSE06 was run on a mesh that is coarse for a slab with no gap, so its band edges are less sure."]}, "run_times": {"this_property": ["The learned potential PET-OMat, first guess at the structure, which DFT may not use (28 atoms): 11 s on 4 vCPUs (Intel Xeon).", "The learned potential PET-OMat, screening and relaxations of candidate slabs, 4 runs: from 3.5 min (at most 128 atoms, 1 face) to 14 min (at most 128 atoms, 11 faces) on 16 vCPUs (AMD EPYC), summing to 28 min.", "Our DFT code, r²SCAN relaxation in a fixed cell, 7 runs (cell with vacuum): from 43 s (56 atoms, 6 k-points, 7 steps) to 2.5 min (112 atoms, 6 k-points, 8 steps) on 16 vCPUs (AMD EPYC), summing to 9.4 min.", "Our DFT code, r²SCAN single point, 10 runs: from 13 s (56 atoms, 36 k-points) to 2.8 min (112 atoms, 12 k-points, cell with vacuum) on 16 vCPUs (AMD EPYC), summing to 9.0 min.", "Our DFT code, r²SCAN single point, 2 runs: 25 s (28 atoms, 24 k-points) and 27 s (56 atoms, 2 k-points, cell with vacuum) on 4 vCPUs.", "Our DFT code, r²SCAN single point with band energies, 3 runs (cell with vacuum): from 46 s (84 atoms, 6 k-points, bands at 14 k-points) to 4.1 min (112 atoms, 12 k-points, bands at 17 k-points) on 16 vCPUs (AMD EPYC), summing to 8.0 min.", "Our DFT code, r²SCAN single point with band energies (28 atoms, 18 k-points, bands at 1 k-point): 16 s on 4 vCPUs (Intel Xeon).", "Our DFT code, HSE06 single point with band energies (28 atoms, 18 k-points, bands at 1 k-point): 3.3 min on 16 vCPUs (AMD EPYC).", "Our DFT code, HSE06 single point (84 atoms, 4 k-points, cell with vacuum): 3.6 h on 32 vCPUs (Intel Xeon).", "Our DFT code, HSE06 single point, 2 runs (56 atoms, cell with vacuum): 7.6 min (2 k-points) and 56 min (6 k-points) on 16 vCPUs (AMD EPYC).", "Together these used 147 vCPU-hours.", "These runs were for 3 cuts of its faces together."]}}